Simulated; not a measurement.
{"formula": "VNi2Ir2", "space_group": "C2/m", "property": "optical response and colour of a metal", "method": {"name": "r²SCAN", "program": "dft", "known_error": "In our tests on 21 metals, its reflectance near 633 nm missed the measured one by 4 percentage points in the median, but by 19 to 28 in copper, TiN and AuAl₂, and in an earlier test by 38 in VN."}, "notes": ["The spectrum is that of independent particles, without local fields or spin–orbit coupling. The free electrons' damping isn't calculated, but taken as 0.1 eV. The transitions between bands are smeared by 0.1 eV, and their lifetimes, which would smooth peaks and dips, are left out.", "A reflectance is a flat surface's at normal incidence, and the colour is that of its mirror reflection in daylight. They and ε are means over polarisations. The film is free-standing and has that mean ε, and the sunlight is AM1.5G. The sphere is far smaller than the wavelength, and a value for a range is a mean over photon energy. The dip is the lowest clear local minimum from 390 to 750 nm, and its place is only rough.", "These are the figures of the magnetic order that is given, and can change much with that order. The plasma energy and colour can be far off if the moments are false.", "The lowest plasmon is taken as the first energy at which ε₁ rises through zero with an ε₂ under 2, or under 5 if that zero is sharp."], "caution": "The crystal's structure or ground state is in some doubt; see the notes after the results.", "structure": {"cell": {"a": 8.147, "b": 3.688, "c": 5.74, "beta": 133.55}, "sites": [["V", "2a", 0, 0, 0], ["Ni", "4i", 0.1982, 0, 0.591], ["Ir", "4i", 0.4047, 0, 0.2046]], "relaxed_in": "r²SCAN", "starting_structure": "a calculated one from the Alexandria database"}, "values": {"unscreened_plasma_energy_of_free_electrons_eV": 4.35, "least_unscreened_plasma_energy_over_polarisations_eV": 4.09, "polarisation_of_plasmon_and_onset": "in the direction in which the crystal conducts best", "lowest_plasmon_eV": null, "interband_onset_eV": null, "reflectance_percent": {"450 nm": 71, "550 nm": 67, "633 nm": 65, "650 nm": 65}, "permittivity_at_633_nm": {"ε1": -1.2, "ε2": 43}, "dip_in_reflectance": {"wavelength_nm": 660, "reflectance_percent": 65}, "interband_ε2": {"0.5 eV": 130, "0.75 eV": 67, "1 eV": 51, "1.25 eV": 48, "1.5 eV": 51, "2 eV": 43, "3 eV": 23, "5 eV": 6.8}, "plasmonic_quality_−ε1/ε2_at_633_nm": 0.03, "colour_CIELAB": {"L*": 86, "a*": 0, "b*": -3, "C*": 3}, "sunlight_absorbed_by_an_opaque_piece_percent": 31, "daylight_through_a_10_nm_film_percent": 9, "width_of_hyperbolic_range_eV": 0.0, "absorption_of_a_small_sphere_in_water_um2_per_um3": {"400 to 700 nm": 7.0, "700 to 1350 nm": 2.9}, "mean_interband_ε2_from_800_to_2500_nm": 62}, "ground_state": {"method": "r²SCAN", "program": "dft", "energy_above_hull_meV_per_atom": 98, "magnetic_order": "ferromagnetic", "kind_of_order_is_decided_in_this_method": false}, "notes_on_the_results": {"notes": ["The free electrons' plasma energy is 4.35 eV (4.7 at 61° from a, 4.2 along b and 4.1 at 18° from c). The plasmon is given for light polarised in the direction in which the crystal conducts best. That polarisation's ε₁ first rises through zero at 1.20 eV, but with an ε₂ of 44 that is too damped to count as a plasmon. That polarisation has no plasmon up to 24 eV.", "For light polarised in the direction in which the crystal conducts best, the ε₂ of the transitions between bands is already over 1 at 0.3 eV, the lowest energy that is looked at, so no onset is given.", "At 633 nm, by axis, ε is −4.5 + 49i at 20° from c, −2.4 + 42i along b and 3.3 + 38i at 24° from a. Depending on the polarisation, the reflectance runs from 62 to 68%, a contrast of 6 points.", "The absorption of a small sphere of it in water has no strong, clear peak between 0.5 and 5 eV, but rises to 70 μm² per μm³ by 5 eV. The sphere's plasmon needs ε₁ near −3.5 and a small ε₂.", "From 0.94 eV to 1.61 eV, ε₁ is negative for one polarisation and positive for another, and that is the widest of several such stretches. But to count as hyperbolic it has to be larger in size than ε₂ in both, and no such range is 0.05 eV wide. Within that stretch it comes nearest at 1.17 eV, where ε is −6.2 + 43i at 28° from a and 7.4 + 53i at 16° from c.", "The remaining notes are on the crystal's structure and ground state.", "The magnetic order is undecided, since the lowest states are too close to rank with confidence. DFT often gives a metal weak moments that the real one lacks, so this one's may not be real.", "Spin–orbit coupling takes the ground state's largest spin moment from 0.33 to 0.19 μB."]}, "run_times": {"this_property": ["r²SCAN single point with independent-particle optics (5 atoms, 1,440 k-points, 720-point k-mesh for the optics, 89 bands, k·p interpolation between the k-points, spin-polarised): 2.1 min on 16 vCPUs (Intel Xeon)."]}}